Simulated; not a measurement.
{"formula": "CsI", "space_group": "Pm-3m", "property": "relaxed structure and ground state", "method": {"name": "PBE", "program": "VASP 6.6.1", "in_general": "The crystal is relaxed with density functional theory in VASP, a plane-wave PAW code, using PBE, a GGA functional, with spin. DFT starts from a learned potential's guess (PET-MAD or PET-OMat) where that lies near the starting structure, and from the starting structure too where the guess goes far. A few collinear magnetic orders are tried wherever a moment survives, and the relaxation keeps the starting symmetry unless such an order lowers it. All this is at 0 K, for perfectly ordered crystals, without zero-point energy, spin–orbit coupling, a Hubbard U or long-range dispersion forces. VASP gives the energies, forces and stresses, and our own optimiser moves the atoms and the cell, with the stress corrected for the finite cutoff.", "caveats": ["Spin–orbit coupling, which is left out, may narrow this gap. In our tests on 207 iodides, pooled over methods from PBE and r²SCAN to hybrids and G₀W₀, it took 0.2 eV off the gap in the median, and up to 0.5."]}, "structure": {"cell": {"a": 4.666}, "sites": [["Cs", "1a", 0, 0, 0], ["I", "1b", 0.5, 0.5, 0.5]], "relaxed_in": "PBE", "starting_structure": "a measured one from the Crystallography Open Database", "before_relaxation": {"space_group": "Pm-3m", "cell": {"a": 4.567}, "sites": [["Cs", "1a", 0, 0, 0], ["I", "1b", 0.5, 0.5, 0.5]]}}, "values": {"volume_Å3_per_atom": 50.78, "density_g_per_cm3": 4.25, "formation_energy_eV_per_atom": -1.539, "band_gap_eV": 3.69, "least_direct_gap_eV": 3.78, "magnetic_order": "none"}, "measured": ["Measured at an unlisted temperature: a = 4.567 Å (Wyckoff, Crystal Structures, volume 1, 1963; COD 9008790). The relaxed volume is 6.7% larger."], "notes_on_the_results": {"notes": ["Relaxed CsI: space group Pm-3m, 2 atoms in the primitive cell, 50.78 Å³ per atom, 4.25 g/cm³", "Neighbours: Cs has 8 I at 4.04 Å [CsI₈ cube]. I has 8 Cs at 4.04 Å.", "Formation energy: −1.539 eV per atom, from bcc Cs (space group Im-3m) and solid I₂ (space group Cmce).", "Magnetism: no moments survive from a start with parallel spins.", "Band gap (PBE): 3.69 eV, indirect, from M to Γ. The least direct gap is 3.78 eV, at Γ. Spin–orbit coupling, which is left out, may narrow this gap. In our tests on 207 iodides, pooled over methods from PBE and r²SCAN to hybrids and G₀W₀, it took 0.2 eV off the gap in the median, and up to 0.5."]}, "run_times": {"this_calculation": ["VASP, PBE single point (2 atoms, 54 k-points, spin-polarised, light settings): 13 s on 16 vCPUs (AMD EPYC).", "The learned potential PET-OMat, finite-difference Hessian to precondition DFT's relaxation, 2 runs (2 atoms): 7 to 9 s each on 4 vCPUs.", "VASP, PBE relaxation, 2 runs (2 atoms): 20 s (54 k-points, 4 steps) and 21 s (256 k-points, 3 steps) on 16 vCPUs (AMD EPYC).", "VASP, PBE single point with band energies (2 atoms, 5×5×5 k-mesh, bands at 42 k-points): 12 s on 16 vCPUs (AMD EPYC).", "Together these used 19 vCPU-minutes."]}}